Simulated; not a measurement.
{"formula": "AlSiTe3", "space_group": "P-31m", "property": "refractive index and optical absorption", "method": {"name": "r²SCAN+rVV10 by independent particles, moved to HSE06's gap, without excitons, local fields, phonons or spin–orbit coupling", "program": "dft", "known_error": "In our tests on 54 crystals with direct gaps over 1.2 eV, it missed the refractive index measured below the gap by 3% on average, while Abbe numbers were about a quarter too high, and absorption near the edge was often only half the measured."}, "notes": ["Local fields would lower the index and the absorption most for light polarised perpendicular to its layers. In our tests on four layered semiconductors, that index less the one within the layers was 0.2 to 0.6 too high, so a large birefringence may be half the real one, and a small one many times too small or of the wrong sign. If p, d or f levels of Te form a band edge, spin–orbit coupling mixes them, which can brighten a weak or forbidden transition, though not one that parity forbids.", "The onsets share the error of HSE06's gap. In our tests on 150 semiconductors to which it gave 1 to 4 eV, HSE06 missed the measured gap by 0.3 eV on average, and was up to about 1 eV too narrow in ionic ones.", "Coordinates of k are in the reciprocal axes of the conventional cell.", "The remaining notes are on the crystal's structure and ground state.", "The gap in r²SCAN+rVV10 is typically 20 to 30% too narrow, by our tests.", "With spin–orbit coupling a gap in r²SCAN+rVV10 is usually too narrow, so it needn't be nearer the real one than the gap without."], "caution": "Some of these results are doubtful; see the notes after them.", "structure": {"cell": {"a": 6.863, "c": 7.15}, "sites": [["Al", "2c", "1/3", "2/3", 0], ["Si", "2e", 0, 0, 0.1595], ["Te", "6k", 0.3541, 0, 0.2475]], "relaxed_in": "r²SCAN+rVV10", "starting_structure": "a calculated one from the Materials Project"}, "values": {"refractive_index_at_long_wavelengths": 3.14, "electronic_permittivity": 9.83, "refractive_index_at_589_nm": 3.82, "refractive_index_at_589_nm_by_polarisation": {"across c": 4.07, "along c": 3.24}, "birefringence_at_long_wavelengths": 0.529, "birefringence_at_589_nm": 0.828, "abbe_number": null, "onset_of_direct_absorption_at_1_per_μm_eV": 2.09, "onset_above_band_gap_eV": 0.4, "onset_of_direct_absorption_at_10_per_μm_eV": 2.42, "direct_absorption_at_589_nm_per_μm": 1.3, "efficiency_of_an_ideal_solar_cell_0.5_μm_thick_by_direct_absorption_percent": 16.9}, "ground_state": {"method": "r²SCAN+rVV10", "program": "dft", "energy_above_hull_meV_per_atom": 0, "magnetic_order": "none"}, "notes_on_the_results": {"notes": ["Every transition is moved up by 0.31 eV, which makes the least direct gap 1.87 eV, as in HSE06. The band gap in HSE06 is 1.69 eV, and without phonons nothing is absorbed between the two.", "The transition across r²SCAN+rVV10's least direct gap, at a point near k = (0.64, −0.29, 0.25), is forbidden or nearly so: its Kane energy 2|p|²/m is under 0.01 eV. The first transition at that point whose mean Kane energy is 1 eV or more lies 1.08 eV higher.", "The polarisations' onsets lie close together: their spread, from where one reaches 1 per μm to where all do, is 0.01 eV.", "Up to 9 eV, the mean ε₂, smoothed, has peaks of 16 at 3.7 eV and 15 at 5.4 eV.", "Light of 589 nm lies above the direct gap, so the index there is the real part of a complex one, which we haven't tested and which can change fast with the wavelength. The mean index rises by 0.4925 from 656 to 486 nm, for an Abbe number of 5.7, which doesn't count, since the crystal absorbs at or near those wavelengths.", "Sunlight (AM1.5G) offers 22.7 mA/cm² above the band gap of 1.69 eV, of which a film 500 nm thick on a mirror, with no reflection at its front, absorbs 13.3 by direct transitions. With only the radiative loss of a perfect absorber with that gap, a film's efficiency would be 16.9%.", "Spin–orbit coupling, which is left out, narrows the least direct gap by 0.23 eV, and may move the onsets by as much. The absorption at 589 nm could then be much stronger."]}, "run_times": {"this_property": ["HSE06 single point with band energies (10 atoms, 4×4×4 k-mesh, bands at 3 k-points): 32 s on 16 vCPUs (AMD EPYC).", "r²SCAN+rVV10 single point with independent-particle optics, 2 runs (10 atoms, 4×4×4 k-mesh): 18 s (1 k-point for the optics, 20 empty bands) and 3.9 min (52 empty bands) on 4 vCPUs (AMD EPYC).", "Together these used 25 vCPU-minutes."]}}